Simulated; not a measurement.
{"fragment": "CH2CHCCH", "formula": "C4H4", "face": "Cu(111)", "about": "Part of a network of reactions for the thermal atomic layer deposition of Cu on itself. The slab was cut from the crystal at rev-vdW-DF2's lattice (a = 3.608 Å), and is 6.2 Å thick, with its lowest 50% of atoms held. In rev-vdW-DF2's tests of this slab with Cl, CO and an adatom, a finer k-mesh than the energies' moved an energy of adsorption by up to 0.02 eV (1.4%), a wider cell (where the site was the same) by 0.03 eV (2.2%), and more held layers by 0.04 eV (3.0%), where the percentages are of those energies' mean size.", "method": "Plane-wave PAW DFT. rev-vdW-DF2 made the structures and vibrations, from starts that learned potentials proposed, and r²SCAN+rVV10, optB88-vdW and RPBE are single points on those structures. optB88-vdW is close kin to rev-vdW-DF2, so their agreement shows little, and RPBE has no dispersion, so it binds large fragments too weakly. A star marks what is adsorbed. Each fragment is alone in its cell on a clean face, where a film that grows is crowded and rough. Energies are electronic, with no zero-point energy unless they say so. The slab is Cu64, with its lowest 32 atoms held, in a cell of 0.90 nm² by 22.5 Å, with a dipole correction. Its k-mesh is 2×2 shifted for structures and 4×4 shifted for energies, which are extrapolated from a Gaussian smearing of 0.2 eV. Each energy had a search for lower electronic states. rev-vdW-DF2's also tested for a magnet, and the other methods have spin only where it found one. Free molecules and solids were relaxed in rev-vdW-DF2 too, in cells and meshes of their own, and each method has one cutoff for them and the slab. Atoms count as bonded within 1.22 times the sum of their covalent radii plus 0.1 Å, and hollows of different stacking aren't told apart. Wavenumbers are with the slab held still, so by the reduced mass the stretch of a bond to one of its atoms is too low, by up to about half where that atom is much the lighter.", "search": "The learned potential PET-MAD relaxed 112 starts, which were made by docking it at random sites. It then tried 64 changes to the lowest. Another learned potential relaxed 144 more starts. DFT relaxed 5 of the proposed structures.", "known_errors": ["Against 9 binding energies of H, O and small molecules on Ru, Rh and Ir, derived from measurements, the mean absolute error was 0.33 eV (29% of the mean size) in rev-vdW-DF2, 0.49 (43%) in r²SCAN+rVV10, 0.33 (29%) in optB88-vdW and 0.29 (25%) in RPBE. In rev-vdW-DF2, all of them were too strong. RPBE's error is mostly that of NH₃ and two alkanes, which it binds too weakly or not at all. In rev-vdW-DF2, 7 differences between them of over 0.2 eV (0.61 on average) were 25% off, and 100% had the right sign. So rev-vdW-DF2 missed our pass mark (0.2 eV and 25%, with differences under 50% off and 85% right in sign). Trends between faces are barely tested. No measured case had a halogen, a precursor or a large ligand, or was on Mo or a compound.", "A random 75 early fragments were searched again, about three times as hard and from another seed. In rev-vdW-DF2 that found a state over 0.1 eV lower (3% of a mean formation energy) in 6 of them, by at most 0.8 eV. The larger ones among them had had about 50 to 65 starts on PET-MAD, where later ones have 112."], "first_starts_that_became_something_else_on_PET-MAD": {"cyclo[C(CH)CH2CH]*": 2, "CH2CHCHC*": 1}, "adsorption_energy_eV": {"reaction": "CH2CHCCH(g) → CH2CHCCH*", "rev-vdW-DF2": -1.43, "r²SCAN+rVV10": -1.89, "optB88-vdW": -1.33, "RPBE": -0.42, "range": "1.47 eV, 116% of their mean size (0.56 eV without RPBE)", "signs": "agree"}, "formation_energy_eV": {"reaction": "4 CH4(g) → CH2CHCCH* + 6 H2(g)", "rev-vdW-DF2": 5.47, "r²SCAN+rVV10": 5.74, "optB88-vdW": 5.47, "RPBE": 6.7, "range": "1.23 eV, 21% of their mean size (0.27 eV without RPBE)", "signs": "agree"}, "desorption": {"about": "Whole, by detailed balance with an ideal gas, assuming that every collision sticks with no barrier, on 15 sites a nm². It may react sooner. The adsorbate's atoms vibrate harmonically on a rigid slab, with imaginary modes and those under 50 cm⁻¹ raised to that, which understates the entropy of what is loosely bound.", "°C": [200, 300, 400], "rev-vdW-DF2_zero_point_change_on_adsorbing_eV": 0.02, "free_energy_of_adsorption_at_10_Pa_eV": {"rev-vdW-DF2": [-0.1, 0.17, 0.44], "r²SCAN+rVV10": [-0.57, -0.3, -0.03], "optB88-vdW": [-0.01, 0.27, 0.54]}, "log10_rate_constant_per_s": {"rev-vdW-DF2": [3.0, 5.5, 7.3], "r²SCAN+rVV10": [-2.0, 1.4, 3.8], "optB88-vdW": [4.0, 6.3, 8.0], "range": [6.0, 4.9, 4.2]}, "unbound_at_this_structure_or_too_weakly_bound_for_a_rate_in": ["RPBE"]}, "in_rev-vdW-DF2": {"bonded": "C to 3 Cu (×2)", "bonds_to_the_slab_Å": {"C1–Cu(s)": [2.03, 2.08, 2.12], "C3–Cu(s)": [2.08, 2.08, 2.18]}, "own_bonds_Å": {"C1–H2": 1.1, "C1–C3": 1.38, "C3–C4": 1.47, "C4–H5": 1.1, "C4–C6": 1.34, "C6–H7": 1.09, "C6–H8": 1.09}, "bader_charge_e": -0.64, "bader_charges_e": {"C1": -0.39, "H2": 0.06, "C3": -0.34, "C4": -0.02, "H5": 0.04, "C6": -0.04, "H7": 0.03, "H8": 0.04}, "work_function_eV": {"clean": 5.02, "with_it": 4.43}, "d_band_centre_of_the_bonded_atoms_when_clean_eV": -2.44, "largest_move_of_a_slab_atom_Å": 0.18, "wavenumbers_cm-1": "64 97 104 173 256 277 315 474 523 660 781 873 895 948 1019 1091 1264 1324 1389 1587 2953 3011 3014 3125", "poses_and_their_eV_above_it_on_the_structures_mesh": [["C to 3 Cu (×2)", 0.0], ["C to 3 Cu (×2)", 0.02]], "structure_Å": "C1 0.00 0.00 1.47; H2 0.53 0.25 2.41; C3 -1.24 -0.60 1.53; C4 -1.87 -1.03 2.78; H5 -1.22 -1.60 3.46; C6 -3.14 -0.78 3.16; H7 -3.82 -0.22 2.52; H8 -3.51 -1.11 4.13; Cu(s) 0.08 -1.53 0.07; Cu(s) -1.35 0.90 0.10; Cu(s) 1.23 0.77 0.06; Cu(s) -2.49 -1.40 0.07"}, "run_times": ["a search for a fragment's poses with the learned potential PET-MAD (72 atoms): 770 s on 16 vCPUs (Intel Xeon).", "relaxations with a learned potential, and not DFT (72 atoms): 37 s on one shared H100.", "rev-vdW-DF2 relaxation of a slab, 6 runs (64 to 72 atoms): 33 to 555 s each on 16 vCPUs (AMD EPYC, Intel Xeon).", "rev-vdW-DF2 single point on a slab, with a search for lower electronic states, 3 runs (64 to 72 atoms): 61 to 443 s each on 16 vCPUs (AMD EPYC, Intel Xeon).", "r²SCAN+rVV10 single point on a slab, with a search for lower electronic states, 2 runs (64 to 72 atoms): 156 to 508 s each on 16 vCPUs (AMD EPYC, Intel Xeon).", "optB88-vdW single point on a slab, with a search for lower electronic states, 2 runs (64 to 72 atoms): 51 to 125 s each on 16 vCPUs (AMD EPYC).", "RPBE single point on a slab, with a search for lower electronic states, 2 runs (64 to 72 atoms): 42 to 49 s each on 16 vCPUs (AMD EPYC).", "rev-vdW-DF2 force constants of an adsorbate by finite differences in the DFT code, 2 runs (72 atoms): 316 to 382 s each on 16 vCPUs (AMD EPYC)."]}